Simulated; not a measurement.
{"formula": "HgMnTc2O8", "space_group": "P-3m1", "property": "refractive index and optical absorption", "method": {"name": "r²SCAN+U+rVV10 by independent particles, moved to HSE06's gap, without excitons, local fields, phonons or spin–orbit coupling", "program": "dft", "known_error": "We have no test on magnets, and in our tests on 54 other crystals with direct gaps over 1.2 eV, it missed the refractive index measured below the gap by 3% on average."}, "notes": ["In a magnet one shift for all transitions is crude, and those within an ion's own shell, which colour many such crystals, are missing. Its magnetic order, with its orbitals, has less symmetry than the given structure, and so adds to any difference between polarisations. Domains, or warmth, would average that part out. If p, d or f levels of Hg form a band edge, spin–orbit coupling mixes them, which can brighten a weak or forbidden transition, though not one that parity forbids.", "The onsets share the error of HSE06's gap. In our tests on 44 magnetic insulators of 3d metals, HSE06 missed the measured gap, mostly an edge of absorption, by 0.7 eV on average, and was usually too wide.", "The remaining notes are on the crystal's structure and ground state.", "In our tests on oxides, the gap in r²SCAN with a U missed measured ones by 0.5 eV on average, and was about as often too wide as too narrow.", "r²SCAN+U+rVV10 can choose the wrong magnetic order, or give one to a crystal that really has none."], "caution": "Some of these results are doubtful; see the notes after them.", "values": {"refractive_index_at_long_wavelengths": 2.29, "electronic_permittivity": 5.23, "refractive_index_at_589_nm": 3.15, "refractive_index_at_589_nm_by_polarisation": {"across c": 3.22, "along c": 3.02}, "birefringence_at_long_wavelengths": 0.106, "birefringence_at_589_nm": 0.228, "abbe_number": null, "onset_of_direct_absorption_at_1_per_μm_eV": 2.01, "onset_above_band_gap_eV": 0.06, "onset_of_direct_absorption_at_10_per_μm_eV": 2.07, "direct_absorption_at_589_nm_per_μm": 13, "efficiency_of_an_ideal_solar_cell_0.5_μm_thick_by_direct_absorption_percent": 21.3}, "structure": {"cell": {"a": 5.834, "c": 7.45}, "sites": [["Hg", "1a", 0, 0, 0], ["Mn", "1b", 0, 0, 0.5], ["Tc", "2d", "1/3", "2/3", 0.2633], ["O", "2d", "1/3", "2/3", 0.0366], ["O", "6i", 0.1716, 0.8284, 0.3381]], "relaxed_in": "r²SCAN+U+rVV10 (U = 1.7 eV on Mn)", "starting_structure": "a calculated one from the Alexandria database"}, "ground_state": {"method": "r²SCAN+U+rVV10", "program": "dft", "energy_above_hull_meV_per_atom": 55, "magnetic_order": "antiferromagnetic"}, "notes_on_the_results": {"notes": ["Every transition is moved up by 0.37 eV, which makes the least direct gap 2.01 eV, as in HSE06. The band gap in HSE06 is 1.95 eV, and without phonons nothing is absorbed between the two.", "The transition across r²SCAN+U+rVV10's least direct gap is weak: its Kane energy 2|p|²/m is 0.38 eV, as a mean over polarisations (0.57 across c and 0.00 along c). The first transition at that point whose mean Kane energy is 1 eV or more lies 2.58 eV higher. But absorption is strong just above that gap, so the transition across the least direct gap doesn't describe the edge.", "The polarisations' onsets lie close together: their spread, from where one reaches 1 per μm to where all do, is 0.01 eV.", "Up to 9 eV, the mean ε₂, smoothed by 0.1 eV, has 5 peaks, of which the lowest in energy and the most prominent are 6.8 at 2.3 eV, 7.5 at 4.8 eV, 4.3 at 5.8 eV and 3.9 at 7.5 eV.", "Light of 589 nm lies above the direct gap, so the index there is the real part of a complex one, which we haven't tested and which can change fast with the wavelength. The mean index doesn't rise from 656 nm to 486, where it is 2.77 and 1.52, so it has no Abbe number.", "Sunlight (AM1.5G) offers 15.8 mA/cm² above the band gap of 1.95 eV, of which a film 500 nm thick on a mirror, with no reflection at its front, absorbs 14.0 by direct transitions. With only the radiative loss of a perfect absorber with that gap, a film's efficiency would be 21.3%.", "The order of its spins splits polarisations that the given structure makes alike, so the spread of the onsets is unsure, and the birefringence may owe something to that order.", "The remaining notes are on the crystal's structure and ground state.", "The crystal's strongest bonds, judged by their lengths, formed layers before its relaxation, and now form a three-dimensional network."]}, "run_times": {"this_property": ["HSE06 single point with band energies (24 atoms, 24 k-points, bands at 3 k-points, spin-polarised): 86 s on 16 vCPUs (Intel Xeon).", "PBEsol+U single point (24 atoms, 9 k-points, spin-polarised): 16 s on 4 vCPUs (Intel Xeon).", "HSE06 single point (24 atoms, 24 k-points, spin-polarised): 44 s on 16 vCPUs (Intel Xeon).", "r²SCAN+U+rVV10 single point with independent-particle optics (24 atoms, 144 k-points, 230 bands, k·p interpolation between the k-points, spin-polarised): 4.0 min on 16 vCPUs (Intel Xeon).", "r²SCAN+U+rVV10 single point with independent-particle optics (24 atoms, 144 k-points, 1 k-point for the optics, 68 empty bands, spin-polarised): 76 s on 16 vCPUs (Intel Xeon).", "Together these used 2.0 vCPU-hours."]}}